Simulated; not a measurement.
{"material": "amorphous SiO₂/largely crystalline HfO₂ with an oxide layer of 50% Ce and 50% Ga", "family": "dipole layers between amorphous silica and largely crystalline hafnia", "design": {"dopant": "Ce", "codopant": "Ga", "share": 50}, "added_cations_1e14_per_cm2": {"Ce": 3.63, "Ga": 3.63}, "method": "Learned potentials made this structure. NEP89 quenched the two films, and PET-MAD relaxed them, and then, with every mass set to 25 u, melted the middle of the stack at 5000 K, held it at 3200 K for 4.5 ps, cooled it to 1400 K in 9 ps and then to 100 K, and relaxed it. r²SCAN at 500 eV (PAW, Γ point, dipole correction) then relaxed it for up to 12 steps, towards 0.12 eV/Å. Atoms tagged 0 stayed where the potentials put them, and those tagged 2 moved as one body. The undoped stacks' and crystalline oxides' values were calculated beforehand in the DFT code, with the same PAW files. A threshold shift is the vacuum step of a blank, which is the same stack with a layer of HfO₂, less this stack's.", "check_against_measurements": "This method missed its check: for six elements, differences between mean shifts were 0.32 V off, where 0.25 was allowed and predicting no change gives 0.44. That supports a large change's direction, and not its size. The other quantities are unchecked. No measured shift was compared for Ce. No measured shift was compared for Ga.", "limits": "There is no silicon channel, gate metal or fixed charge, and the layer was put at the interface by hand. The potentials have no explicit long-range electrostatics. PET-MAD's energies favour large dipoles more than r²SCAN's do, so it probably exaggerates differences between layers. The slab's free faces can set its gap. The melt's height is fixed by an assumed volume for each oxide, which the added thickness mostly repeats.", "note": "This is one small glass. Its step scatters from glass to glass by 0.6 to 1.2 V, depending on the layer, so only the mean of many is a prediction. A state's shares are as the DFT code divides it among the atoms, and another division would give other shares.", "zero_of_the_shifts": "The blank only adds HfO₂ to HfO₂, which should shift nothing, yet its vacuum step lies 0.26 ± 0.05 V from that of the stack with no layer, for an unknown cause. So the zero of these shifts is unsure by about that much, and those from the blank were mostly more negative than the measured ones. This layer's mean shift is negative from the blank and positive from the stack with no layer, so the calculation doesn't show which way it moves a threshold.", "threshold_shift_of_all_cells_V": {"mean": -0.253, "standard_error": 0.059, "cells": 126, "mean_from_the_stack_with_no_layer": 0.024}, "r2SCAN": {"vacuum_step_hafnia_less_silica_eV": -1.801, "slab_gap_eV": 1.416, "highest_filled_state_shares": {"O": 0.95, "Si": 0.03, "Hf": 0.0, "Ga": 0.01, "Ce": 0.01}, "lowest_empty_state_shares": {"O": 0.04, "Si": 0.0, "Hf": 0.0, "Ga": 0.0, "Ce": 0.96}, "threshold_shift_V": 0.405, "largest_force_left_eV_per_angstrom": 0.111, "dopants": {"Ce": {"effective_coordination_number": 5.37, "oxygen_bond_angstrom": 2.26, "share_of_its_oxygens_on_Si": 0.3, "share_of_its_oxygens_on_Hf": 0.6}, "Ga": {"effective_coordination_number": 4.21, "oxygen_bond_angstrom": 1.887, "share_of_its_oxygens_on_Si": 0.47, "share_of_its_oxygens_on_Hf": 0.41}}, "Si_O_Si_bridges": 41, "oxygens_on_one_Si": 14, "O_O_bonds": 0}, "structure_from_the_learned_potentials": {"cell_angstrom": [10.5, 10.5, 29.0], "elements": "O O Si O Si O O O O O Si Si O O O O O O O Si O O Si O O O O O Si O O O O Si O Si O Si O O Si O O O Si O O O Si O Si Si Si Si Si O O O O O O O O O Si Si Si Si O Si O Si O O O Hf O O O O O O O Hf Hf O O O O O Hf Hf O O O O O O Hf Hf O O Hf O Hf O O Hf Hf O Hf Hf O O Hf O Hf O O Hf O O O O O O Hf O Hf O O Hf O O O Hf O Hf Hf O O Hf Hf O Ga O Ce O O O O Ga O Ce Ce O Ga Ce O O O O Ga O O O", "tags": "1110110010000111110001001100101010111010100110110100000000110000011111112122121211122221112122111121111112211221122212222121222211221112112221121111111111111111111111", "positions_angstrom": [[2.071, 3.462, 11.752], [10.464, 4.677, 9.687], [2.117, 0.514, 9.457], [2.556, 7.418, 8.67], [1.183, 2.145, 11.862], [5.817, 5.882, 18.154], [2.048, 0.667, 7.843], [3.734, 3.728, 5.91], [1.568, 9.541, 9.82], [0.396, 8.59, 7.626], [4.088, 7.032, 8.32], [5.14, 9.681, 6.791], [4.251, 5.845, 7.233], [2.414, 4.729, 14.321], [9.436, 0.169, 13.004], [6.803, 4.666, 12.477], [0.179, 7.295, 9.858], [0.143, 5.866, 15.955], [7.866, 5.01, 7.521], [4.957, 4.532, 6.594], [5.914, 10.472, 7.993], [8.224, 10.486, 9.23], [1.022, 4.642, 8.484], [4.654, 8.32, 7.53], [6.232, 1.467, 10.205], [6.183, 9.022, 10.088], [7.579, 8.41, 7.822], [7.849, 2.363, 8.26], [8.99, 1.635, 12.477], [9.134, 9.117, 5.749], [10.3, 2.605, 12.557], [1.551, 3.405, 7.572], [7.231, 4.368, 9.882], [1.189, 8.236, 8.974], [7.266, 8.793, 16.453], [10.47, 5.954, 10.775], [1.087, 6.127, 11.955], [7.139, 3.821, 8.34], [4.292, 3.111, 10.465], [9.204, 5.132, 5.378], [3.144, 4.203, 10.802], [6.347, 9.361, 5.716], [3.873, 10.435, 6.118], [2.439, 4.82, 9.455], [8.05, 7.892, 15.337], [7.524, 7.031, 5.634], [6.936, 6.813, 11.063], [1.192, 1.526, 10.335], [2.306, 0.413, 6.26], [3.677, 0.654, 9.841], [7.704, 5.474, 5.972], [7.001, 9.549, 8.816], [0.225, 5.644, 5.765], [2.143, 3.384, 6.03], [7.676, 8.526, 6.196], [5.615, 3.677, 7.811], [6.231, 4.824, 5.566], [2.024, 1.841, 5.526], [4.838, 6.752, 9.684], [8.7, 1.815, 10.887], [0.423, 7.21, 5.309], [0.58, 5.734, 7.359], [1.295, 9.807, 5.594], [1.266, 4.502, 5.201], [0.193, 8.676, 6.034], [5.635, 7.669, 10.757], [7.502, 5.308, 11.202], [7.755, 1.474, 9.66], [9.065, 5.644, 11.482], [6.778, 2.593, 14.504], [9.545, 8.505, 15.09], [4.712, 1.559, 10.709], [9.163, 6.866, 21.964], [7.28, 3.128, 19.619], [7.413, 9.618, 23.738], [5.666, 8.329, 23.358], [3.909, 0.452, 19.981], [2.168, 4.346, 21.775], [4.904, 9.007, 17.737], [3.917, 1.936, 23.797], [4.144, 3.178, 19.161], [0.497, 2.925, 19.298], [2.562, 6.827, 16.03], [9.169, 3.087, 23.363], [0.415, 0.502, 22.264], [5.671, 4.337, 21.778], [0.419, 1.936, 23.792], [1.912, 8.282, 18.292], [1.956, 0.615, 18.261], [9.14, 0.519, 18.222], [9.164, 8.33, 23.357], [7.731, 6.878, 18.271], [3.91, 9.62, 23.732], [7.414, 7.178, 23.785], [7.4, 0.333, 20.152], [2.312, 2.892, 17.214], [3.902, 5.523, 20.144], [0.385, 10.269, 20.198], [7.415, 5.747, 22.258], [9.06, 9.563, 19.58], [7.191, 8.402, 19.489], [7.343, 7.78, 13.918], [5.59, 9.669, 19.586], [0.182, 3.343, 15.978], [2.255, 9.675, 19.677], [3.912, 7.18, 23.784], [3.915, 4.375, 23.73], [2.099, 4.202, 19.629], [0.29, 1.749, 17.341], [0.411, 9.621, 23.729], [3.913, 5.749, 22.258], [9.035, 4.505, 16.296], [8.912, 2.887, 17.701], [7.419, 1.934, 23.799], [3.916, 0.502, 22.27], [0.417, 4.376, 23.726], [5.819, 10.205, 16.253], [5.669, 9.588, 21.78], [2.166, 6.868, 21.96], [5.669, 3.084, 23.365], [2.168, 1.616, 21.976], [0.362, 0.409, 15.886], [5.665, 6.862, 21.968], [1.614, 8.951, 14.303], [2.162, 9.592, 21.774], [9.167, 4.341, 21.775], [2.168, 3.088, 23.36], [5.668, 1.613, 21.983], [3.676, 1.586, 17.964], [7.552, 3.78, 15.289], [9.166, 1.616, 21.979], [7.417, 0.499, 22.271], [0.434, 5.316, 20.193], [3.952, 8.363, 19.948], [7.485, 5.642, 20.123], [2.164, 8.332, 23.354], [5.915, 0.847, 18.107], [5.699, 4.482, 19.664], [0.414, 5.751, 22.253], [7.42, 4.374, 23.733], [9.159, 9.591, 21.778], [9.279, 4.073, 19.645], [1.781, 4.675, 16.161], [0.416, 7.18, 23.78], [5.154, 4.683, 13.199], [9.475, 8.07, 18.298], [2.548, 6.569, 13.427], [3.862, 5.227, 11.868], [4.556, 1.031, 12.246], [7.695, 2.162, 13.242], [8.062, 6.472, 16.179], [5.578, 7.802, 13.698], [9.057, 5.344, 18.166], [0.746, 7.969, 16.447], [3.804, 7.052, 18.185], [5.258, 3.097, 14.132], [0.056, 10.043, 14.266], [3.481, 0.381, 13.93], [6.701, 1.257, 15.429], [4.748, 8.04, 12.061], [4.012, 0.828, 16.115], [1.78, 1.037, 12.911], [7.615, 1.612, 18.588], [4.94, 9.291, 14.626], [4.726, 6.238, 14.169], [2.247, 5.38, 18.074]]}, "structure_after_r2SCAN": {"cell_angstrom": [10.5, 10.5, 29.0], "elements": "O O Si O Si O O O O O Si Si O O O O O O O Si O O Si O O O O O Si O O O O Si O Si O Si O O Si O O O Si O O O Si O Si Si Si Si Si O O O O O O O O O Si Si Si Si O Si O Si O O O Hf O O O O O O O Hf Hf O O O O O Hf Hf O O O O O O Hf Hf O O Hf O Hf O O Hf Hf O Hf Hf O O Hf O Hf O O Hf O O O O O O Hf O Hf O O Hf O O O Hf O Hf Hf O O Hf Hf O Ga O Ce O O O O Ga O Ce Ce O Ga Ce O O O O Ga O O O", "tags": "1110110010000111110001001100101010111010100110110100000000110000011111112122121211122221112122111121111112211221122212222121222211221112112221121111111111111111111111", "positions_angstrom": [[2.18, 3.459, 11.776], [10.483, 4.669, 9.702], [2.157, 0.494, 9.445], [2.556, 7.418, 8.67], [1.247, 2.174, 11.842], [6.097, 6.006, 17.856], [2.048, 0.667, 7.843], [3.734, 3.728, 5.91], [1.569, 9.538, 9.834], [0.396, 8.59, 7.626], [4.088, 7.032, 8.32], [5.14, 9.681, 6.791], [4.251, 5.845, 7.233], [2.893, 4.754, 14.145], [9.578, 0.184, 12.812], [6.874, 4.571, 12.452], [0.191, 7.297, 9.864], [0.462, 5.899, 15.542], [7.866, 5.01, 7.521], [4.957, 4.532, 6.594], [5.914, 10.472, 7.993], [8.236, 10.468, 9.226], [1.022, 4.642, 8.484], [4.654, 8.32, 7.53], [6.284, 1.432, 10.231], [6.212, 8.996, 10.094], [7.579, 8.41, 7.822], [7.849, 2.363, 8.26], [9.079, 1.645, 12.333], [9.134, 9.117, 5.749], [10.346, 2.669, 12.483], [1.551, 3.405, 7.572], [7.246, 4.395, 9.868], [1.189, 8.236, 8.974], [7.561, 8.83, 16.25], [10.505, 5.954, 10.773], [1.171, 6.104, 11.915], [7.139, 3.821, 8.34], [4.289, 3.046, 10.341], [9.204, 5.132, 5.378], [3.206, 4.176, 10.75], [6.347, 9.361, 5.716], [3.873, 10.435, 6.118], [2.451, 4.818, 9.448], [8.347, 8.011, 15.061], [7.524, 7.031, 5.634], [6.884, 6.778, 11.166], [1.289, 1.555, 10.321], [2.306, 0.413, 6.26], [3.729, 0.556, 9.822], [7.704, 5.474, 5.972], [7.001, 9.549, 8.816], [0.225, 5.644, 5.765], [2.143, 3.384, 6.03], [7.676, 8.526, 6.196], [5.615, 3.677, 7.811], [6.231, 4.824, 5.566], [2.024, 1.841, 5.526], [4.866, 6.729, 9.659], [8.817, 1.873, 10.754], [0.423, 7.21, 5.309], [0.58, 5.734, 7.359], [1.295, 9.807, 5.594], [1.266, 4.502, 5.201], [0.193, 8.676, 6.034], [5.633, 7.647, 10.728], [7.534, 5.29, 11.204], [7.786, 1.464, 9.627], [9.088, 5.686, 11.476], [6.984, 2.63, 14.382], [9.839, 8.631, 14.83], [4.739, 1.521, 10.658], [9.438, 6.978, 21.669], [7.537, 3.239, 19.3], [7.688, 9.73, 23.442], [5.941, 8.442, 23.062], [4.182, 0.56, 19.702], [2.443, 4.458, 21.479], [5.22, 9.06, 17.497], [4.192, 2.048, 23.501], [4.461, 3.304, 18.867], [0.772, 3.049, 19.01], [2.805, 6.956, 15.741], [9.445, 3.199, 23.067], [0.69, 0.614, 21.968], [5.946, 4.45, 21.482], [0.694, 2.048, 23.496], [2.186, 8.388, 18.014], [2.242, 0.721, 17.997], [9.417, 0.614, 17.918], [9.439, 8.442, 23.061], [8.003, 6.997, 17.949], [4.186, 9.732, 23.436], [7.69, 7.29, 23.489], [7.692, 0.448, 19.861], [2.627, 2.987, 16.979], [4.174, 5.648, 19.836], [0.656, 10.379, 19.897], [7.69, 5.859, 21.962], [9.338, 9.674, 19.296], [7.488, 8.509, 19.194], [7.578, 7.991, 13.671], [5.885, 9.766, 19.331], [0.491, 3.393, 15.737], [2.525, 9.781, 19.392], [4.187, 7.292, 23.488], [4.19, 4.487, 23.434], [2.351, 4.327, 19.342], [0.578, 1.812, 17.086], [0.686, 9.733, 23.433], [4.189, 5.861, 21.962], [9.346, 4.585, 15.991], [9.199, 2.997, 17.438], [7.694, 2.046, 23.503], [4.191, 0.614, 21.974], [0.692, 4.489, 23.43], [6.093, 10.253, 16.027], [5.944, 9.7, 21.484], [2.441, 6.98, 21.664], [5.945, 3.196, 23.069], [2.443, 1.728, 21.68], [0.732, 0.463, 15.637], [5.94, 6.974, 21.672], [1.911, 9.01, 13.998], [2.438, 9.704, 21.478], [9.442, 4.453, 21.479], [2.443, 3.2, 23.065], [5.943, 1.725, 21.687], [3.98, 1.685, 17.733], [7.86, 3.827, 15.035], [9.441, 1.728, 21.683], [7.692, 0.611, 21.975], [0.708, 5.443, 19.889], [4.223, 8.47, 19.682], [7.787, 5.751, 19.814], [2.439, 8.444, 23.058], [6.169, 0.917, 17.879], [5.98, 4.599, 19.371], [0.689, 5.863, 21.957], [7.695, 4.486, 23.437], [9.434, 9.703, 21.482], [9.534, 4.202, 19.337], [2.088, 4.703, 15.897], [0.691, 7.293, 23.484], [5.224, 4.649, 13.195], [9.783, 8.169, 18.024], [2.784, 6.653, 13.216], [4.011, 5.197, 11.758], [4.554, 1.063, 12.212], [7.729, 2.07, 13.062], [8.403, 6.569, 15.851], [5.811, 7.831, 13.544], [9.364, 5.473, 17.842], [0.967, 7.963, 16.238], [4.083, 7.156, 17.925], [5.435, 3.11, 14.176], [0.354, 10.178, 13.987], [3.526, 0.258, 13.856], [7.041, 1.349, 15.391], [4.713, 8.04, 12.018], [4.276, 0.829, 15.911], [1.751, 1.03, 12.907], [7.886, 1.721, 18.268], [5.176, 9.333, 14.454], [4.991, 6.294, 14.064], [2.482, 5.504, 17.774]]}, "run_times": ["melt and quench of 2 cells with the learned potential PET-MAD, 64 runs (166 atoms): 2,570 to 5,156 s each on 4 vCPUs (AMD EPYC, Intel Xeon).", "r²SCAN relaxation, 128 runs (166 atoms): 388 to 4,850 s each on 16 vCPUs (AMD EPYC, Intel Xeon).", "HSE06 single point, 4 runs (166 atoms): 879 to 1,239 s each on 16 vCPUs (AMD EPYC, Intel Xeon)."]}